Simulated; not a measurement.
{"formula": "TiOBr", "space_group": "Pmmn", "property": "relaxed structure and ground state", "method": {"name": "BEEF-vdW", "program": "VASP 6.6.1", "in_general": "The crystal is relaxed with density functional theory in VASP, a plane-wave PAW code, using BEEF-vdW, a nonlocal van der Waals functional that was trained on molecules, solids and surfaces, with spin. DFT starts from a learned potential's guess (PET-MAD or PET-OMat) where that lies near the starting structure, and from the starting structure too where the guess goes far. A few collinear magnetic orders are tried wherever a moment survives, and the relaxation keeps the starting symmetry unless such an order lowers it. All this is at 0 K, for perfectly ordered crystals, without zero-point energy, spin–orbit coupling or a Hubbard U. VASP gives the energies, forces and stresses, and our own optimiser moves the atoms and the cell, with the stress corrected for the finite cutoff.", "caveats": ["The ground state's runs didn't search the filling of the open d or f shell, so a state of lower energy, perhaps with a gap, may have been missed."]}, "caution": "Some of these results are doubtful; see the notes after them.", "structure": {"origin_choice": 2, "cell": {"a": 3.538, "b": 3.856, "c": 8.894}, "sites": [["Ti", "2a", 0.25, 0.25, 0.0995], ["O", "2b", 0.25, 0.75, 0.0463], ["Br", "2b", 0.25, 0.75, 0.6874]], "relaxed_in": "BEEF-vdW", "starting_structure": "a measured one from the Crystallography Open Database", "before_relaxation": {"space_group": "Pmmn", "origin_choice": 2, "cell": {"a": 3.487, "b": 3.787, "c": 8.529}, "sites": [["Ti", "2a", 0.25, 0.25, 0.1108], ["O", "2b", 0.25, 0.75, 0.055], ["Br", "2b", 0.25, 0.75, 0.672]]}}, "values": {"volume_Å3_per_atom": 20.22, "density_g_per_cm3": 3.94, "formation_energy_eV_per_atom": -2.126, "band_gap_eV": 0.0, "magnetic_order": "ferromagnetic", "net_spin_moment_μB_per_formula_unit": 1.0, "largest_atomic_spin_moment_μB": 0.68}, "measured": ["Measured at an unlisted temperature: a = 3.487 Å, b = 3.787 Å and c = 8.529 Å (Zeitschrift für anorganische und allgemeine Chemie 387, 137, 1972; COD 1523160). The relaxed volume is 7.7% larger. In the measured cell, the relaxed fractional coordinates put every atom within 0.14 Å of its measured place."], "notes_on_the_results": {"notes": ["Relaxed TiOBr: space group Pmmn, 6 atoms in the primitive cell, 20.22 Å³ per atom, 3.94 g/cm³", "Neighbours: Ti has 4 O (2 at 1.99 and 2 at 2.19 Å) and 2 Br at 2.59 Å [TiO₄Br₂ octahedron, uneven bonds, angles 82 to 108°]. O has 4 Ti (2 at 1.99 and 2 at 2.19 Å). Br has 2 Ti at 2.59 Å (86° apart). The shortest Ti–Ti distance is 3.16 Å.", "The strongest bonds, judged by their lengths, form layers, and the shortest contact between those is Br–Br at 4.24 Å.", "DFT ends in this structure from the starting structure. From a learned potential's guess it ends in another form, which isn't clearly lower.", "Formation energy: −2.126 eV per atom, from hcp Ti (space group P6_3/mmc), O₂ molecules and solid Br₂ (space group Cmce).", "Magnetism: ferromagnetic, with a net moment of 1.00 μB per formula unit (μ₀M = 0.192 T). The pairs that O bridges at over 140° are Ti–O–Ti at 3.86 Å (152°). The moments within atomic spheres, whose radii are about 0.4 of each atom's shortest bond and so grow with it, are Ti 0.68 μB.", "This is the lowest state found from ten collinear starts. On the structure to which parallel spins first relaxed, rougher runs with fewer k-points give the states these energies in meV per Ti, by the share of Ti–Ti pairs that are opposed: parallel, 0; none at 3.18 Å, none at 3.84 Å and all at 7.57 Å, +0.3; half at 3.18 Å, none at 3.84 Å and half at 7.57 Å, +5.3; 1/4 at 3.18 Å, half at 3.84 Å and 3/4 at 7.57 Å, +13.4; half at 3.18 Å, all at 3.84 Å and half at 7.57 Å, +18.2. With each relaxed and with the full k-points, the best other state lies 4.0 meV per Ti higher. The list leaves out further states, from +16.3 up.", "Parallel spins gain 6.1 meV per Ti by a distortion that changes the crystal's symmetry, to which an opposed order led, and the comparison allows for that.", "That distortion strains the crystal by up to 0.4% and shifts atoms by up to 0.06 Å, which is averaged out in the structure above. Before that averaging, Ti has 4 O (2 at 1.99, 1 at 2.17 and 1 at 2.21 Å).", "Band gap (BEEF-vdW): none, so it is a metal. The density of states at the Fermi level, averaged over about 0.1 eV, is 0.61 per eV per atom. Its spin polarisation is 100%, in favour of the majority spin. It is a half-metal: the minority spin has a gap of 2.63 eV, with the Fermi level 2.38 eV above the gap's lower edge."]}, "run_times": {"this_calculation": ["VASP, BEEF-vdW single point, 28 runs: from 37 s (6 atoms, 48 k-points, spin-polarised, light settings) to 3.5 min (12 atoms, 60 k-points, spin-polarised, light settings) on 16 vCPUs, summing to 52 min.", "VASP, BEEF-vdW single point, 2 runs (24 atoms, 32 k-points, spin-polarised, light settings): 6.3 to 8.5 min each on 32 vCPUs.", "The learned potential PET-OMat, finite-difference Hessian to precondition DFT's relaxation, 18 runs: from 8 s (6 atoms) to 15 s (24 atoms) on 4 vCPUs (AMD EPYC), summing to 3.2 min.", "VASP, BEEF-vdW relaxation, 17 runs: from 3.6 min (6 atoms, 168 k-points, spin-polarised, 5 steps) to 29 min (12 atoms, 288 k-points, spin-polarised, 4 steps) on 16 vCPUs, summing to 4.1 h.", "VASP, BEEF-vdW relaxation, 2 runs (24 atoms, spin-polarised): 70 min (144 k-points, 3 steps) and 86 min (45 k-points, 8 steps) on 32 vCPUs.", "VASP, BEEF-vdW single point with band energies (6 atoms, 384 k-points, bands at 311 k-points, spin-polarised): 4.9 min on 16 vCPUs (AMD EPYC).", "Together these used 173 vCPU-hours."]}}